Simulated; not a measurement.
{"material": "amorphous Ti₀.₇Si₀.₃O₁.₂₂N₀.₅₂ on Ge", "family": "amorphous insulators on silicon, germanium and other cubic channels", "design": {"channel": "Ge", "host": "Ti", "guest": "Si", "share": 0.3, "nitrogen": 0.3}, "what": "one periodic stack of amorphous Ti₀.₇Si₀.₃O₁.₂₂N₀.₅₂ and Ge(001), with two interfaces", "formula": "Ti35Ge88N30O71Si15", "method": "A stack is periodic, with two abrupt interfaces on Ge(001), and has no native oxide, interlayer, hydrogen or fixed charge. The insulator has just enough extra anions to take the electrons of the faces' cut bonds. The insulator was melted and quenched between the faces by the learned potential PET-MAD, with every mass set to 25 u, under restraints that keep the channel whole, its back bonds free of anions, the anions apart and the film unpolarised. Then r²SCAN relaxed it for up to about eight steps at one k-point, with the channel's inner planes held, and lined up the two sides by the potentials at their atoms. The insulator's edges are medians over 6 cells of the glass alone, which PET-MAD quenched and r²SCAN relaxed. They are from PBE0 with 1/ε∞ of exact exchange, in one snapshot of PET-MAD's zero-point and 300 K vibrations. The channel's edges are HSE06's at r²SCAN's lattice, with the valence edge raised as spin–orbit coupling raises r²SCAN's. The code is our DFT code, but for the channel's lattice and spin–orbit shift and the glass's ε∞, which are VASP's.", "check_against_measurements": {"summary": "This method failed its check, against internal photoemission from one group on 12 channels and photoemission from seven groups on silicon. Between channels, a change in the insulator's conduction edge over the channel's valence edge was 0.68 eV off (root mean square), where 0.5 was allowed and predicting no change gives 0.70. A change of insulator was 0.69 eV off for electrons, against 0.64, and 0.87 for holes, against 0.92. Without silica, both were about twice as far off as predicting no change. Against internal photoemission, the conduction edges of insulators other than silica lay 0.5 eV too low on silicon, on average, and 0.5 eV too high on germanium. Barriers for holes were 0.7 eV too high on average, and Al₂O₃'s and HfO₂'s on silicon 0.9 to 2.3 eV too high. Nine of the alloy channels weren't compared, SiGe among them. The channel's gap, which the barrier for electrons subtracts, is unchecked, as are the density, the permittivity and the bonds.", "properties": {}}, "caveats": ["The potential feels no long-range field, and it sets where the ions near the interface end up, and so the interface's dipole. Melting eight pairs again in r²SCAN moved their mean barriers by up to 0.7 eV, and the standard errors leave that out.", "A stack has a gap if r²SCAN gives it over 0.3 eV at its one k-point. The others are averaged in, and the mean is unsound if they are the majority.", "By our own rule, a cell is partly crystallised if its cations' strongest Bragg peak is over half a perfect crystal's. Glassy ones have 0.15 to 0.4 of it, and some lie between.", "The hybrid's gaps of these glasses can miss those of real films by about 2 eV either way. Silica's is 9.9 eV against a measured 8.9 (Afanas'ev and Stesmans, 2000)."], "this_stack": {"electron_barrier_ev": 1.043, "hole_barrier_ev": 2.247, "r2scan_gap_at_one_k_point_ev": 0.587}, "mean_of_all_stacks": {"electron_barrier_ev": 1.209, "hole_barrier_ev": 2.083, "percent_with_a_gap": 90.0}, "partly_crystallised": false, "strongest_bragg_peak_of_the_cations": 0.202, "mean_atom_of_the_channel_faces": {"bonds_to_insulator_anions": 1.938, "bonds_to_insulator_cations": 0.125, "bonds_along_the_face": 0.0, "share_with_under_four_bonds": 0.062}, "largest_force_left_ev_angstrom": 0.198, "quench_ps": 13.8, "structure_from_learned_potential": {"lattice_angstrom": [[11.361, 0.0, 0.0], [0.0, 11.361, 0.0], [0.0, 0.0, 31.0]], "sites_fractional": [["Ge", 0.0494, 0.0338, 0.4687], ["Ge", 0.2547, 0.2462, 0.4512], ["Ge", 0.0525, 0.5522, 0.4554], ["Ge", 0.2639, 0.7583, 0.4463], ["Ge", 0.4789, 0.9608, 0.4522], ["Ge", 0.7596, 0.2584, 0.4509], ["Ge", 0.4618, 0.4534, 0.4662], ["Ge", 0.7665, 0.7675, 0.4465], ["Ge", 0.1303, 0.3838, 0.4123], ["Ge", 0.379, 0.1168, 0.4097], ["Ge", 0.126, 0.8895, 0.4121], ["Ge", 0.385, 0.611, 0.4128], ["Ge", 0.6146, 0.3746, 0.4132], ["Ge", 0.8913, 0.1184, 0.4172], ["Ge", 0.6259, 0.8757, 0.4046], ["Ge", 0.889, 0.6264, 0.4098], ["Ge", 0.0014, 0.254, 0.3686], ["Ge", 0.251, 0.0019, 0.3645], ["Ge", 0.0048, 0.7579, 0.3658], ["Ge", 0.2535, 0.5008, 0.3655], ["Ge", 0.4997, 0.2481, 0.3659], ["Ge", 0.7572, 0.0079, 0.3667], ["Ge", 0.5009, 0.743, 0.3652], ["Ge", 0.7506, 0.5005, 0.3682], ["Ge", 0.125, 0.125, 0.3207], ["Ge", 0.375, 0.375, 0.3207], ["Ge", 0.125, 0.625, 0.3207], ["Ge", 0.375, 0.875, 0.3207], ["Ge", 0.625, 0.125, 0.3207], ["Ge", 0.875, 0.375, 0.3207], ["Ge", 0.625, 0.625, 0.3207], ["Ge", 0.875, 0.875, 0.3207], ["Ge", 0.0, 0.0, 0.2749], ["Ge", 0.25, 0.25, 0.2749], ["Ge", 0.0, 0.5, 0.2749], ["Ge", 0.25, 0.75, 0.2749], ["Ge", 0.5, 0.0, 0.2749], ["Ge", 0.75, 0.25, 0.2749], ["Ge", 0.5, 0.5, 0.2749], ["Ge", 0.75, 0.75, 0.2749], ["Ge", 0.125, 0.375, 0.229], ["Ge", 0.375, 0.125, 0.229], ["Ge", 0.125, 0.875, 0.229], ["Ge", 0.375, 0.625, 0.229], ["Ge", 0.625, 0.375, 0.229], ["Ge", 0.875, 0.125, 0.229], ["Ge", 0.625, 0.875, 0.229], ["Ge", 0.875, 0.625, 0.229], ["Ge", 0.0, 0.25, 0.1832], ["Ge", 0.25, 0.0, 0.1832], ["Ge", 0.0, 0.75, 0.1832], ["Ge", 0.25, 0.5, 0.1832], ["Ge", 0.5, 0.25, 0.1832], ["Ge", 0.75, 0.0, 0.1832], ["Ge", 0.5, 0.75, 0.1832], ["Ge", 0.75, 0.5, 0.1832], ["Ge", 0.125, 0.125, 0.1374], ["Ge", 0.375, 0.375, 0.1374], ["Ge", 0.125, 0.625, 0.1374], ["Ge", 0.375, 0.875, 0.1374], ["Ge", 0.625, 0.125, 0.1374], ["Ge", 0.875, 0.375, 0.1374], ["Ge", 0.625, 0.625, 0.1374], ["Ge", 0.875, 0.875, 0.1374], ["Ge", 0.993, 0.0052, 0.0878], ["Ge", 0.2486, 0.2538, 0.0896], ["Ge", 0.9946, 0.5002, 0.0895], ["Ge", 0.2509, 0.7519, 0.0922], ["Ge", 0.4927, 0.0076, 0.0892], ["Ge", 0.755, 0.2457, 0.0886], ["Ge", 0.4913, 0.5054, 0.091], ["Ge", 0.7446, 0.7586, 0.0901], ["Ge", 0.115, 0.3679, 0.0427], ["Ge", 0.3696, 0.135, 0.04], ["Ge", 0.1332, 0.8818, 0.0472], ["Ge", 0.3598, 0.6246, 0.0431], ["Ge", 0.6196, 0.3753, 0.0498], ["Ge", 0.8664, 0.1216, 0.0335], ["Ge", 0.6206, 0.8889, 0.043], ["Ge", 0.8646, 0.6272, 0.0449], ["Ge", 0.0168, 0.2362, 0.9884], ["Ge", 0.2218, 0.0287, 0.9954], ["Ge", 0.0173, 0.7384, 0.0076], ["Ge", 0.214, 0.5122, 0.9957], ["Ge", 0.5144, 0.2559, 0.9973], ["Ge", 0.7045, 0.0234, 0.9835], ["Ge", 0.506, 0.7413, 0.0031], ["Ge", 0.7112, 0.5191, 0.002], ["N", 0.1356, 0.7461, 0.6552], ["O", 0.9236, 0.9172, 0.7631], ["O", 0.5077, 0.4276, 0.7778], ["N", 0.3616, 0.328, 0.4856], ["Si", 0.4732, 0.7363, 0.6922], ["Si", 0.7466, 0.8474, 0.9032], ["Si", 0.4317, 0.4995, 0.5669], ["O", 0.0157, 0.0591, 0.6918], ["O", 0.2499, 0.5102, 0.639], ["O", 0.5557, 0.1697, 0.8859], ["O", 0.7317, 0.5388, 0.6608], ["Ti", 0.0156, 0.0437, 0.7531], ["O", 0.9117, 0.3096, 0.6605], ["Ti", 0.3899, 0.134, 0.8668], ["N", 0.3002, 0.6129, 0.7996], ["O", 0.1682, 0.3047, 0.6679], ["O", 0.2903, 0.9905, 0.9454], ["O", 0.6188, 0.0445, 0.8136], ["Ti", 0.0842, 0.0118, 0.5791], ["O", 0.2445, 0.0486, 0.8477], ["O", 0.8999, 0.7248, 0.824], ["O", 0.0236, 0.1499, 0.8804], ["Ti", 0.6274, 0.6432, 0.5309], ["O", 0.7281, 0.3286, 0.5899], ["Ti", 0.5291, 0.8163, 0.6047], ["O", 0.391, 0.3699, 0.6839], ["N", 0.1143, 0.1217, 0.9667], ["Ti", 0.3975, 0.0646, 0.6006], ["N", 0.5742, 0.1299, 0.7183], ["O", 0.1415, 0.3875, 0.582], ["O", 0.5426, 0.9774, 0.6399], ["O", 0.3917, 0.3631, 0.5722], ["O", 0.775, 0.7017, 0.7357], ["O", 0.7452, 0.7132, 0.9209], ["O", 0.3054, 0.5659, 0.5615], ["Si", 0.2555, 0.4186, 0.68], ["O", 0.7536, 0.5437, 0.5467], ["O", 0.4952, 0.9586, 0.5655], ["N", 0.3044, 0.7054, 0.8779], ["N", 0.2418, 0.979, 0.6105], ["O", 0.7278, 0.5217, 0.7995], ["O", 0.6285, 0.1622, 0.9758], ["Ti", 0.9291, 0.2737, 0.889], ["Ti", 0.7212, 0.2334, 0.7069], ["Ti", 0.893, 0.0111, 0.6549], ["N", 0.8688, 0.3345, 0.8319], ["O", 0.5165, 0.525, 0.608], ["Ti", 0.3706, 0.7676, 0.7793], ["N", 0.7924, 0.9006, 0.6776], ["Ti", 0.0019, 0.7494, 0.6135], ["Ti", 0.7484, 0.737, 0.6776], ["O", 0.8617, 0.857, 0.4774], ["N", 0.063, 0.1493, 0.611], ["Ti", 0.876, 0.4621, 0.6539], ["N", 0.7595, 0.1202, 0.6598], ["N", 0.3927, 0.9526, 0.7807], ["O", 0.6899, 0.0957, 0.5649], ["Ti", 0.4794, 0.2322, 0.6772], ["Ti", 0.156, 0.0868, 0.9045], ["Si", 0.2111, 0.6953, 0.8315], ["O", 0.5144, 0.1929, 0.6174], ["Ti", 0.1865, 0.6498, 0.9207], ["Ti", 0.1602, 0.4543, 0.8046], ["O", 0.4683, 0.8066, 0.9527], ["N", 0.6881, 0.9623, 0.9311], ["O", 0.3418, 0.1436, 0.655], ["N", 0.6003, 0.6265, 0.9825], ["Ti", 0.6773, 0.1936, 0.6114], ["N", 0.4122, 0.7687, 0.6421], ["O", 0.5493, 0.6063, 0.8925], ["Ti", 0.269, 0.3755, 0.8937], ["Si", 0.6203, 0.9901, 0.5405], ["O", 0.7235, 0.4873, 0.9439], ["N", 0.9616, 0.9198, 0.6045], ["O", 0.1614, 0.0383, 0.7719], ["O", 0.3633, 0.1471, 0.5512], ["N", 0.4398, 0.9653, 0.8792], ["Ti", 0.928, 0.5615, 0.5535], ["O", 0.9572, 0.1786, 0.7725], ["O", 0.7116, 0.8806, 0.545], ["O", 0.5764, 0.8343, 0.7057], ["O", 0.1606, 0.6577, 0.4729], ["N", 0.2473, 0.4967, 0.9381], ["O", 0.5786, 0.0209, 0.4916], ["O", 0.2335, 0.7667, 0.9525], ["Ti", 0.6365, 0.2903, 0.911], ["Ti", 0.5915, 0.566, 0.7698], ["Ti", 0.5966, 0.9982, 0.8732], ["O", 0.0283, 0.4061, 0.7735], ["Ti", 0.4274, 0.5971, 0.8502], ["O", 0.0163, 0.708, 0.9024], ["O", 0.6609, 0.6857, 0.4773], ["Ti", 0.9001, 0.7595, 0.7676], ["O", 0.0083, 0.5207, 0.6772], ["Ti", 0.5011, 0.0803, 0.7794], ["O", 0.0895, 0.6141, 0.9814], ["O", 0.9658, 0.8397, 0.9677], ["Ti", 0.6374, 0.9823, 0.6853], ["N", 0.0177, 0.9868, 0.5232], ["O", 0.029, 0.6931, 0.7428], ["N", 0.2855, 0.2129, 0.9027], ["N", 0.2165, 0.8252, 0.806], ["N", 0.4274, 0.2057, 0.8097], ["Si", 0.6474, 0.61, 0.9298], ["O", 0.9881, 0.3258, 0.9422], ["O", 0.8106, 0.3246, 0.7439], ["O", 0.8872, 0.6983, 0.6473], ["N", 0.5236, 0.5069, 0.5202], ["O", 0.2253, 0.969, 0.6934], ["Ti", 0.5777, 0.4932, 0.6623], ["O", 0.3708, 0.8577, 0.4726], ["Ti", 0.6834, 0.3815, 0.5364], ["O", 0.2149, 0.5094, 0.7173], ["O", 0.9277, 0.4488, 0.5987], ["O", 0.9899, 0.5078, 0.5046], ["N", 0.3845, 0.4292, 0.8535], ["Si", 0.1941, 0.5186, 0.5907], ["O", 0.8664, 0.5382, 0.8695], ["Ti", 0.0509, 0.3075, 0.6235], ["O", 0.1561, 0.149, 0.4791], ["N", 0.9175, 0.7262, 0.5551], ["O", 0.6551, 0.7483, 0.6274], ["Si", 0.9173, 0.3148, 0.781], ["O", 0.5604, 0.2697, 0.5258], ["O", 0.8802, 0.8857, 0.891], ["Si", 0.9637, 0.6378, 0.8582], ["O", 0.7879, 0.2299, 0.9102], ["O", 0.6642, 0.3989, 0.8682], ["Ti", 0.1092, 0.6247, 0.6997], ["Si", 0.2549, 0.9687, 0.8036], ["N", 0.0976, 0.6006, 0.8391], ["O", 0.5129, 0.7291, 0.5549], ["O", 0.1046, 0.9257, 0.9006], ["Si", 0.4049, 0.355, 0.8048], ["N", 0.7919, 0.3317, 0.4982], ["N", 0.6237, 0.3247, 0.6732], ["Ti", 0.3552, 0.8553, 0.9178], ["Ti", 0.2629, 0.8439, 0.6587], ["Si", 0.7763, 0.4504, 0.8412], ["O", 0.5119, 0.339, 0.9489], ["O", 0.2786, 0.3665, 0.7795], ["Ti", 0.187, 0.0908, 0.6598], ["N", 0.5376, 0.6036, 0.7041], ["O", 0.0857, 0.6114, 0.5843], ["O", 0.6687, 0.8562, 0.86], ["N", 0.5122, 0.6766, 0.8001], ["Ti", 0.8812, 0.8744, 0.5379], ["Si", 0.42, 0.271, 0.5339], ["O", 0.1416, 0.3734, 0.8555], ["O", 0.3487, 0.7599, 0.7185], ["Si", 0.996, 0.8497, 0.9167]]}, "structure_after_r2scan": {"lattice_angstrom": [[11.361, 0.0, 0.0], [0.0, 11.361, 0.0], [0.0, 0.0, 31.0]], "sites_fractional": [["Ge", 0.0464, 0.031, 0.4711], ["Ge", 0.254, 0.2399, 0.4549], ["Ge", 0.052, 0.551, 0.4577], ["Ge", 0.2609, 0.7529, 0.4481], ["Ge", 0.4713, 0.9541, 0.4529], ["Ge", 0.7612, 0.2603, 0.454], ["Ge", 0.4614, 0.4456, 0.4697], ["Ge", 0.7603, 0.757, 0.4469], ["Ge", 0.1334, 0.3817, 0.4152], ["Ge", 0.3748, 0.1137, 0.4109], ["Ge", 0.1249, 0.8865, 0.4141], ["Ge", 0.383, 0.6055, 0.4152], ["Ge", 0.6141, 0.3711, 0.4152], ["Ge", 0.8916, 0.1192, 0.4193], ["Ge", 0.6232, 0.8725, 0.4061], ["Ge", 0.8888, 0.6226, 0.4106], ["Ge", 0.0019, 0.2543, 0.3692], ["Ge", 0.2479, 0.9989, 0.3647], ["Ge", 0.0033, 0.7569, 0.3662], ["Ge", 0.2524, 0.499, 0.3659], ["Ge", 0.4981, 0.246, 0.3665], ["Ge", 0.7557, 0.0062, 0.3675], ["Ge", 0.4988, 0.7395, 0.3658], ["Ge", 0.7492, 0.4979, 0.3682], ["Ge", 0.125, 0.125, 0.3207], ["Ge", 0.375, 0.375, 0.3207], ["Ge", 0.125, 0.625, 0.3207], ["Ge", 0.375, 0.875, 0.3207], ["Ge", 0.625, 0.125, 0.3207], ["Ge", 0.875, 0.375, 0.3207], ["Ge", 0.625, 0.625, 0.3207], ["Ge", 0.875, 0.875, 0.3207], ["Ge", 0.0, 0.0, 0.2749], ["Ge", 0.25, 0.25, 0.2749], ["Ge", 0.0, 0.5, 0.2749], ["Ge", 0.25, 0.75, 0.2749], ["Ge", 0.5, 0.0, 0.2749], ["Ge", 0.75, 0.25, 0.2749], ["Ge", 0.5, 0.5, 0.2749], ["Ge", 0.75, 0.75, 0.2749], ["Ge", 0.125, 0.375, 0.229], ["Ge", 0.375, 0.125, 0.229], ["Ge", 0.125, 0.875, 0.229], ["Ge", 0.375, 0.625, 0.229], ["Ge", 0.625, 0.375, 0.229], ["Ge", 0.875, 0.125, 0.229], ["Ge", 0.625, 0.875, 0.229], ["Ge", 0.875, 0.625, 0.229], ["Ge", 0.0, 0.25, 0.1832], ["Ge", 0.25, 0.0, 0.1832], ["Ge", 0.0, 0.75, 0.1832], ["Ge", 0.25, 0.5, 0.1832], ["Ge", 0.5, 0.25, 0.1832], ["Ge", 0.75, 0.0, 0.1832], ["Ge", 0.5, 0.75, 0.1832], ["Ge", 0.75, 0.5, 0.1832], ["Ge", 0.125, 0.125, 0.1374], ["Ge", 0.375, 0.375, 0.1374], ["Ge", 0.125, 0.625, 0.1374], ["Ge", 0.375, 0.875, 0.1374], ["Ge", 0.625, 0.125, 0.1374], ["Ge", 0.875, 0.375, 0.1374], ["Ge", 0.625, 0.625, 0.1374], ["Ge", 0.875, 0.875, 0.1374], ["Ge", 0.9943, 0.0038, 0.089], ["Ge", 0.2495, 0.2518, 0.0915], ["Ge", 0.9953, 0.4989, 0.091], ["Ge", 0.2519, 0.7504, 0.0931], ["Ge", 0.496, 0.0049, 0.0906], ["Ge", 0.7569, 0.2435, 0.0901], ["Ge", 0.493, 0.5046, 0.092], ["Ge", 0.7464, 0.7546, 0.0915], ["Ge", 0.1136, 0.3634, 0.046], ["Ge", 0.3697, 0.1303, 0.0431], ["Ge", 0.1315, 0.8779, 0.0489], ["Ge", 0.3607, 0.6224, 0.0442], ["Ge", 0.6216, 0.3725, 0.052], ["Ge", 0.8671, 0.1172, 0.0353], ["Ge", 0.6214, 0.8815, 0.0454], ["Ge", 0.8639, 0.622, 0.0461], ["Ge", 0.0188, 0.2302, 0.9928], ["Ge", 0.2235, 0.023, 0.9998], ["Ge", 0.0163, 0.7335, 0.0106], ["Ge", 0.2129, 0.5066, 0.0012], ["Ge", 0.5183, 0.2466, 0.0023], ["Ge", 0.7078, 0.011, 0.9881], ["Ge", 0.507, 0.7376, 0.0055], ["Ge", 0.7105, 0.5153, 0.0044], ["N", 0.1225, 0.7401, 0.6624], ["O", 0.9188, 0.892, 0.765], ["O", 0.5031, 0.4479, 0.7893], ["N", 0.3669, 0.3158, 0.4899], ["Si", 0.4613, 0.7354, 0.6955], ["Si", 0.7519, 0.8421, 0.9054], ["Si", 0.424, 0.4946, 0.5705], ["O", 0.994, 0.0542, 0.6954], ["O", 0.232, 0.5045, 0.6466], ["O", 0.5572, 0.1652, 0.8904], ["O", 0.7225, 0.5435, 0.6638], ["Ti", 0.0036, 0.0236, 0.7557], ["O", 0.8827, 0.2991, 0.6665], ["Ti", 0.3923, 0.1341, 0.8704], ["N", 0.3246, 0.6231, 0.8034], ["O", 0.1475, 0.2942, 0.6729], ["O", 0.2911, 0.9842, 0.9499], ["O", 0.6122, 0.0436, 0.8173], ["Ti", 0.0727, 0.0067, 0.5821], ["O", 0.2445, 0.0484, 0.8525], ["O", 0.8985, 0.7127, 0.8282], ["O", 0.019, 0.1389, 0.8892], ["Ti", 0.6224, 0.6432, 0.533], ["O", 0.719, 0.3289, 0.5968], ["Ti", 0.5105, 0.8065, 0.6073], ["O", 0.3693, 0.3571, 0.6921], ["N", 0.1167, 0.116, 0.9717], ["Ti", 0.3868, 0.0546, 0.6062], ["N", 0.5702, 0.1281, 0.719], ["O", 0.1362, 0.3789, 0.5883], ["O", 0.5095, 0.9702, 0.644], ["O", 0.3832, 0.3585, 0.5763], ["O", 0.7481, 0.6917, 0.7406], ["O", 0.7495, 0.7076, 0.9232], ["O", 0.2961, 0.5597, 0.5679], ["Si", 0.236, 0.4067, 0.686], ["O", 0.7461, 0.5429, 0.5515], ["O", 0.4897, 0.9483, 0.5688], ["N", 0.3035, 0.693, 0.8823], ["N", 0.2286, 0.9739, 0.6156], ["O", 0.7364, 0.5188, 0.8032], ["O", 0.6232, 0.1426, 0.9843], ["Ti", 0.929, 0.267, 0.8948], ["Ti", 0.7189, 0.2325, 0.7039], ["Ti", 0.8759, 0.0061, 0.6571], ["N", 0.8599, 0.3163, 0.8372], ["O", 0.5046, 0.5212, 0.6126], ["Ti", 0.3843, 0.7786, 0.7843], ["N", 0.7752, 0.9026, 0.6838], ["Ti", 0.9901, 0.7475, 0.6192], ["Ti", 0.7301, 0.7379, 0.682], ["O", 0.8563, 0.8415, 0.4799], ["N", 0.05, 0.1443, 0.6142], ["Ti", 0.8515, 0.4472, 0.6516], ["N", 0.7388, 0.1124, 0.6559], ["N", 0.3874, 0.9638, 0.7851], ["O", 0.6922, 0.0731, 0.5638], ["Ti", 0.4716, 0.2318, 0.6803], ["Ti", 0.1574, 0.0786, 0.9097], ["Si", 0.2183, 0.6864, 0.833], ["O", 0.5085, 0.1869, 0.6225], ["Ti", 0.1961, 0.6441, 0.9263], ["Ti", 0.1384, 0.4269, 0.808], ["O", 0.4726, 0.8071, 0.9556], ["N", 0.6957, 0.9554, 0.9346], ["O", 0.3299, 0.1409, 0.6583], ["N", 0.6029, 0.6242, 0.9851], ["Ti", 0.6639, 0.1832, 0.6054], ["N", 0.3958, 0.7601, 0.646], ["O", 0.5502, 0.6047, 0.8955], ["Ti", 0.2605, 0.3694, 0.8983], ["Si", 0.6114, 0.9718, 0.5411], ["O", 0.7242, 0.4837, 0.9466], ["N", 0.9539, 0.9161, 0.609], ["O", 0.147, 0.0287, 0.7781], ["O", 0.3585, 0.14, 0.5569], ["N", 0.441, 0.9639, 0.8842], ["Ti", 0.9244, 0.557, 0.5564], ["O", 0.9312, 0.143, 0.7811], ["O", 0.6984, 0.8575, 0.5445], ["O", 0.5666, 0.8326, 0.7077], ["O", 0.156, 0.6583, 0.4769], ["N", 0.2447, 0.4868, 0.9439], ["O", 0.568, 0.0115, 0.4938], ["O", 0.2448, 0.7576, 0.9592], ["Ti", 0.6378, 0.2907, 0.9138], ["Ti", 0.601, 0.5789, 0.7731], ["Ti", 0.5983, 0.9953, 0.8769], ["O", 0.0164, 0.3643, 0.7762], ["Ti", 0.4325, 0.5895, 0.8509], ["O", 0.0288, 0.696, 0.9018], ["O", 0.6538, 0.677, 0.4788], ["Ti", 0.8822, 0.7391, 0.7715], ["O", 0.9855, 0.5075, 0.6752], ["Ti", 0.4998, 0.0863, 0.7821], ["O", 0.0915, 0.6093, 0.9869], ["O", 0.9677, 0.8253, 0.9677], ["Ti", 0.6199, 0.9845, 0.6857], ["N", 0.008, 0.9806, 0.5257], ["O", 0.0047, 0.6654, 0.7458], ["N", 0.2874, 0.2085, 0.9076], ["N", 0.2248, 0.8228, 0.8124], ["N", 0.4304, 0.2116, 0.8137], ["Si", 0.649, 0.6072, 0.9322], ["O", 0.9909, 0.3215, 0.9471], ["O", 0.7932, 0.2959, 0.7506], ["O", 0.8775, 0.707, 0.655], ["N", 0.5201, 0.4991, 0.5248], ["O", 0.2069, 0.9696, 0.6984], ["Ti", 0.5688, 0.4969, 0.6664], ["O", 0.3654, 0.8525, 0.4756], ["Ti", 0.6759, 0.383, 0.5415], ["O", 0.1864, 0.4931, 0.7238], ["O", 0.9199, 0.4319, 0.599], ["O", 0.9866, 0.5087, 0.5074], ["N", 0.3772, 0.4257, 0.8605], ["Si", 0.1847, 0.5118, 0.5966], ["O", 0.8804, 0.521, 0.872], ["Ti", 0.0364, 0.302, 0.6263], ["O", 0.1535, 0.145, 0.4836], ["N", 0.911, 0.7216, 0.5609], ["O", 0.6406, 0.7485, 0.631], ["Si", 0.9005, 0.2825, 0.7866], ["O", 0.5601, 0.2599, 0.5388], ["O", 0.8862, 0.876, 0.8919], ["Si", 0.9731, 0.6233, 0.8583], ["O", 0.7865, 0.231, 0.919], ["O", 0.664, 0.3998, 0.8716], ["Ti", 0.0853, 0.6068, 0.7012], ["Si", 0.2493, 0.9682, 0.8082], ["N", 0.1025, 0.5882, 0.8343], ["O", 0.4999, 0.7158, 0.5583], ["O", 0.1123, 0.9148, 0.9049], ["Si", 0.4027, 0.3603, 0.8106], ["N", 0.7819, 0.3305, 0.5032], ["N", 0.6083, 0.3334, 0.6811], ["Ti", 0.3567, 0.8509, 0.9211], ["Ti", 0.2491, 0.8383, 0.6661], ["Si", 0.7795, 0.4422, 0.8441], ["O", 0.5199, 0.3308, 0.9544], ["O", 0.2739, 0.3667, 0.7862], ["Ti", 0.1764, 0.0888, 0.6628], ["N", 0.5265, 0.6043, 0.7082], ["O", 0.0743, 0.6026, 0.5906], ["O", 0.6709, 0.8546, 0.8631], ["N", 0.5294, 0.6919, 0.8027], ["Ti", 0.8732, 0.8652, 0.5382], ["Si", 0.4163, 0.2628, 0.5395], ["O", 0.127, 0.3595, 0.861], ["O", 0.3432, 0.7698, 0.7235], ["Si", 0.0012, 0.8368, 0.9172]]}, "definitions": "The barrier for holes is the channel's valence edge less the insulator's, and that for electrons is the insulator's conduction edge less the channel's. By our own rule, the glass's valence edge passes over one filled level for every 20 anions, which in oxides usually puts it 0.2 to 0.7 eV under the highest, and with nitrogen can put it further. Its conduction edge passes over up to as many empty levels that are spread over fewer than ten atoms.", "run_times": ["r²SCAN and HSE06 on the channel's crystal in our DFT code (8 atoms): 44 s on 16 vCPUs (Intel Xeon).", "melt, quench and vibrations of the glass with PET-MAD, 6 runs (110 atoms): 1,357 to 1,511 s each on 4 vCPUs (Intel Xeon).", "r²SCAN relaxation of the glass in our DFT code, 6 runs (110 atoms): 198 to 431 s each on 16 vCPUs (AMD EPYC, Intel Xeon).", "levels of the glass in our DFT code, once with HSE06 and twice with dielectric-dependent PBE0, 6 runs (110 atoms): 346 to 658 s each on 16 vCPUs (AMD EPYC, Intel Xeon).", "melt and quench of the insulator on the channel with PET-MAD, 10 runs (239 atoms): 668 to 1,342 s each on 16 vCPUs (AMD EPYC, Intel Xeon).", "r²SCAN relaxation of the stack in our DFT code, 10 runs (239 atoms): 258 to 755 s each on 16 vCPUs (AMD EPYC, Intel Xeon)."]}